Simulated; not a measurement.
{"formula": "CuAuIn2Te4", "space_group": "I-4", "property": "dielectric response", "method": {"name": "r²SCAN perturbation theory for the field, and r²SCAN+rVV10 finite displacements for the vibrations, at 0 K", "program": "dft", "known_error": "In our tests against measurements, in r²SCAN, electronic permittivities were typically 5% off (81 crystals)."}, "notes": ["The remaining notes are on the crystal's structure and ground state.", "r²SCAN+rVV10 puts Cu's and Ag's filled d levels too high, so such a compound's gap is typically 0.6 to 1.1 eV too narrow, and can close."], "caution": "Some of these results are doubtful; see the notes after them.", "values": {"static_permittivity": null, "electronic_permittivity": null, "ionic_permittivity": null, "refractive_index": null, "principal_refractive_indices": null, "birefringence": null, "reflectance_below_the_gap": null, "electronic_polarisability_Å3_per_formula_unit": null, "static_permittivity_tensor": null, "electronic_permittivity_tensor": null, "born_charges_e": null, "infrared_active_frequencies_cm-1": null, "permittivity_that_each_adds": null, "other_optical_frequencies_cm-1": null, "highest_polar_longitudinal_frequency_cm-1": null}, "structure": {"cell": {"a": 6.293, "c": 12.62}, "sites": [["Cu", "2a", 0, 0, 0], ["Au", "2c", 0, 0.5, 0.25], ["In", "2b", 0, 0, 0.5], ["In", "2d", 0, 0.5, 0.75], ["Te", "8g", 0.2267, 0.2386, 0.1202]], "relaxed_in": "r²SCAN+rVV10", "starting_structure": "a calculated one from the Open Quantum Materials Database"}, "ground_state": {"method": "r²SCAN+rVV10", "program": "dft", "energy_above_hull_meV_per_atom": 25, "magnetic_order": "none"}, "notes_on_the_results": {"notes": ["The numbers that follow are only as calculated, and are too unsure to count as results. In r²SCAN+rVV10 the gap is only 0.09 eV, under our limit of 0.1 eV, below which the response to a field may not be converged.", "Electronic permittivity ε∞, with the ions held: 15.30 in the plane of a and b and 14.40 along c, with a mean of 15.00. Well below the gap and above the vibrations, the mean gives a refractive index of 3.873, and the birefringence is 0.117, with the lower index for a field along c. The least direct gap is only 0.09 eV in r²SCAN+rVV10, whose gaps are usually too narrow, so the electronic permittivity and the figures that grow with it may be too large. In our tests r²SCAN's ε∞ was 7% above measurement in GaAs, but 29% in Cu₂O, whose band edge has d states.", "Born charges in e, as means over directions: Cu +0.96, Au +1.69, In1 +2.82, In2 +2.83, Te −2.08 (principal values −2.87, −1.81 and −1.54).", "Static permittivity, with the ions free and the cell held: 18.6 in the plane of a and b and 17.5 along c, with a mean of 18.3. Of the 3.25 that the ions add to the mean permittivity, 0.59 comes from the vibration at 27 cm⁻¹ (kinetic energy 50% Au, 30% Te and 12% In), 0.56 from that at 153 cm⁻¹ (39% Cu, 35% Te and 25% In) and 0.53 from that at 155 cm⁻¹ (36% In, 33% Cu and 31% Te). The polar vibrations' mean frequency, weighted by what each adds and taken over inverse squares, is 59 cm⁻¹.", "Optical vibrations at Γ, without the longitudinal shift, in cm⁻¹: 27* (×2), 39*, 54* (×2), 61*, 107* (×2), 115*, 128, 132, 142, 153* (×2), 155*, 166* (×2), 169*, 170* (×2), 176*. Those marked * are infrared-active. The lowest optical vibration's kinetic energy is 50% Au, 30% Te and 12% In, and the highest one's 54% Te and 43% In. With the field that a long polar wave brings, the highest frequency in any direction is 181 cm⁻¹.", "Spin–orbit coupling closes the gap in r²SCAN+rVV10, so these values, which leave it out, may be far off."]}, "run_times": {"this_property": ["r²SCAN+rVV10 finite-difference Γ-point phonons with their ground state (8 atoms, 144 k-points): 1.7 min on 16 vCPUs (AMD EPYC).", "r²SCAN DFPT permittivity and Born charges with their ground state (8 atoms, 144 k-points, 8×8×8 k-mesh for the density and further k-points of its own for the field's response): 2.5 min on 16 vCPUs (AMD EPYC).", "Together these used 67 vCPU-minutes."]}}